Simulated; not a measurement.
{"material": "amorphous Ge₄₄S₂₃Te₂₂Se₁₁", "family": "selector and phase-change alloys", "design": {"base": "Ge", "second": "Te", "second_percent": 22, "third": "S", "third_percent": 23, "fourth": "Se", "fourth_percent": 11}, "nominal_atomic_percent": {"Ge": 44.0, "S": 23.0, "Se": 11.0, "Te": 22.0}, "method": "One cell of this glass, which learned potentials quenched from the melt and DFT then relaxed. One cell's values scatter about the glass's. The melts were cooled under a load, which was chosen to bring six trial glasses near their measured densities. So fast a quench leaves more disorder than a real glass has, and the composition may really crystallise or unmix. VASP then calculated the cells in r²SCAN+rVV10 at one k-point, without spin. A cell counts as relaxed if no force is over 0.15 eV/Å. A learned potential proposes how the ions follow a strain or a field, and directions in which it slides are pinned. That can leave one cell's modulus a fifth too high. The moduli are Voigt's averages, an upper bound. Neighbours are counted within 0.4 Å of the sum of their covalent radii but not across four-membered rings, and their means are over the atoms. The mean bond length averages each kind of bond's median. The formation energy is from the elements' crystals and molecules, whose runs had their own cutoff and k-meshes, with no correction. The electrons' responses are plain r²SCAN's. The spectrum is of independent electrons on a finer mesh, with the empty bands raised by HSE06's shift. Tauc's line is fitted where α is 100,000 to 400,000 per cm. The index is at 1550 nm, from that spectrum alone. The index leaves out the defects' absorption, below the Tauc gap or under 0.25 eV in r²SCAN. A nearly gapless cell's index can be a fifth from the others'.", "check_against_measurements": {"summary": "Against measurements on chalcogenide films and glasses, this method's mean error, and its root-mean-square error in a change, were: density 3% low and 4% (32 cases, and 1 with no value); Young's modulus 14% low and 20% (32 cases); index 7% high and 11% (18 cases); dielectric constant κ 4% high and 24% (8 cases, and 2 with no value); Tauc gap 22% low and 29% (27 cases). Over amorphous materials of all sorts, they were 1% high and 2% for 50 bond lengths, and 1% high and 13% for 53 coordination numbers. Between like materials the Tauc gap did no better than predicting no change. There were too few cases to judge dielectric constant κ. No formation energy or thermal conductivity was compared.", "properties": {"density": {"bar": "met", "least_change_taken_as_resolved": "10%"}, "Young's modulus": {"bar": "missed, with an error in a change of 20%, against a bar of 13% and 44% for predicting no change", "least_change_taken_as_resolved": "22%"}, "refractive index": {"bar": "missed, with an error in a change of 11%, against a bar of 3.5% and 22% for predicting no change", "least_change_taken_as_resolved": "13%"}, "mean bond length": {"bar": "missed, with an error in a change of 2.7% among films, against a bar of 2% and 22% for predicting no change", "least_change_taken_as_resolved": "4%"}, "mean coordination number": {"bar": "missed, with an error in a change of 13% (15% among films), against a bar of 10% and 69% for predicting no change", "least_change_taken_as_resolved": "17%"}}, "failed": {"Tauc gap, between like materials": "an error in a change of 29%, against a bar of 9% and 24% for predicting no change"}}, "atoms_in_the_cell": {"Ge": 44, "S": 23, "Se": 11, "Te": 22}, "density_g_per_cm3": 4.594, "youngs_modulus_gpa": 26.839, "mean_coordination": 2.8, "mean_bond_length_angstrom": 2.503, "formation_energy_ev_per_atom": -0.086, "static_dielectric_constant": 21.399, "refractive_index": 3.671, "tauc_gap_ev": 0.711, "bulk_modulus_gpa": 20.084, "shear_modulus_gpa": 10.506, "electronic_dielectric_constant": 11.138, "hse06_gap_between_levels_at_gamma_ev": 0.868, "failures": [], "structure_from_the_learned_potential": {"cubic_cell_side_angstrom": 14.039, "positions_angstrom": {"Ge": [[11.718, 0.973, 12.088], [0.069, 7.63, 3.902], [11.298, 5.25, 9.371], [7.008, 12.347, 7.837], [11.956, 8.828, 11.081], [3.041, 11.957, 13.543], [13.459, 3.338, 3.829], [2.221, 4.946, 9.823], [1.96, 4.042, 12.179], [11.186, 1.6, 9.652], [9.41, 9.068, 7.403], [13.888, 0.735, 6.887], [7.804, 8.178, 2.74], [12.849, 11.656, 0.56], [4.059, 10.441, 5.214], [9.353, 3.942, 1.868], [4.646, 3.948, 8.455], [6.959, 1.428, 1.277], [5.774, 13.226, 3.782], [12.739, 10.882, 7.207], [2.602, 7.104, 6.804], [8.355, 13.082, 5.86], [1.934, 9.983, 12.466], [9.615, 0.898, 7.756], [13.8, 12.639, 10.393], [3.101, 11.197, 1.992], [9.988, 5.85, 12.881], [9.417, 0.25, 12.959], [10.282, 0.188, 1.275], [12.191, 13.652, 3.83], [2.266, 5.307, 5.01], [6.078, 10.646, 11.942], [7.888, 3.751, 8.931], [0.491, 8.644, 0.099], [6.342, 6.619, 7.113], [9.414, 10.004, 13.965], [1.633, 1.096, 12.357], [7.044, 4.817, 1.356], [9.607, 11.688, 10.441], [1.573, 5.377, 1.6], [2.989, 2.91, 4.328], [11.294, 6.476, 2.832], [3.83, 0.349, 6.625], [5.052, 7.596, 0.07]], "S": [[4.372, 5.596, 9.918], [1.609, 13.661, 14.037], [0.008, 5.473, 5.155], [11.718, 8.007, 4.31], [8.689, 12.104, 12.65], [0.94, 2.008, 5.014], [8.879, 3.034, 7.108], [7.608, 1.609, 13.209], [12.315, 12.72, 12.059], [1.307, 0.23, 10.33], [10.3, 4.695, 3.766], [2.412, 5.771, 13.571], [0.181, 2.794, 12.739], [6.39, 6.335, 2.85], [3.471, 2.363, 12.223], [12.406, 9.499, 13.788], [6.194, 13.431, 1.576], [4.229, 9.562, 2.927], [6.06, 2.49, 9.323], [4.651, 8.106, 7.223], [2.555, 3.206, 8.371], [2.712, 6.577, 3.087], [5.619, 3.09, 1.818]], "Se": [[1.659, 3.112, 2.126], [1.153, 6.766, 8.744], [6.91, 11.328, 4.536], [9.712, 7.252, 1.195], [12.271, 13.004, 8.602], [13.334, 6.343, 1.397], [8.888, 1.63, 2.773], [7.52, 6.111, 9.157], [5.464, 4.588, 6.291], [10.875, 3.736, 0.156], [4.9, 12.772, 12.41]], "Te": [[8.392, 7.347, 5.686], [3.186, 13.016, 4.051], [4.433, 12.237, 8.035], [11.619, 1.521, 5.551], [6.213, 1.089, 5.466], [7.576, 10.048, 9.076], [1.435, 9.264, 6.008], [10.492, 11.968, 2.6], [7.955, 13.881, 9.791], [6.686, 5.657, 13.0], [9.546, 3.512, 10.9], [9.313, 8.57, 11.71], [11.632, 8.145, 8.283], [14.03, 12.431, 5.153], [0.98, 10.399, 10.033], [13.046, 3.183, 8.735], [4.079, 8.7, 11.654], [6.709, 9.803, 0.511], [12.712, 1.018, 1.651], [0.619, 10.298, 2.247], [10.319, 10.984, 5.921], [12.585, 6.156, 11.621]]}}, "structure_relaxed_by_dft": {"cubic_cell_side_angstrom": 14.011, "positions_angstrom": {"Ge": [[11.713, 0.966, 11.988], [13.962, 7.368, 3.971], [11.256, 5.035, 9.29], [7.084, 12.531, 7.768], [12.008, 8.796, 11.283], [2.99, 11.932, 13.416], [13.393, 3.281, 3.717], [2.159, 4.91, 9.82], [1.947, 4.069, 12.173], [11.432, 1.183, 9.434], [9.37, 9.254, 7.257], [0.066, 0.681, 6.742], [7.604, 8.237, 2.791], [12.864, 11.518, 0.691], [4.225, 10.619, 5.11], [9.295, 3.992, 1.858], [4.629, 4.015, 8.398], [6.975, 1.412, 1.253], [5.859, 13.184, 3.758], [12.93, 10.411, 7.385], [2.544, 6.993, 6.862], [8.599, 13.419, 5.923], [1.7, 9.966, 12.44], [9.489, 0.984, 7.833], [13.866, 12.687, 10.377], [3.104, 11.06, 1.935], [10.006, 5.679, 12.75], [9.374, 0.241, 12.817], [10.247, 0.149, 1.188], [12.229, 13.612, 3.809], [2.219, 5.178, 5.068], [5.995, 10.513, 11.861], [7.861, 3.837, 8.978], [0.311, 8.401, 0.112], [6.306, 6.697, 7.076], [9.3, 10.083, 0.029], [1.702, 1.134, 12.421], [6.958, 4.832, 1.382], [9.641, 11.387, 10.482], [1.569, 5.391, 1.599], [3.01, 2.854, 4.23], [11.125, 6.607, 2.822], [3.899, 0.528, 6.469], [4.845, 7.583, 0.114]], "S": [[4.3, 5.64, 9.878], [1.756, 13.734, 0.127], [13.951, 5.267, 5.272], [11.68, 8.047, 4.346], [8.636, 12.05, 12.572], [0.972, 1.855, 4.748], [9.013, 3.183, 7.201], [7.567, 1.624, 13.145], [12.456, 12.715, 12.097], [1.468, 0.245, 10.391], [10.273, 4.741, 3.749], [2.359, 5.857, 13.514], [0.186, 2.8, 12.758], [6.237, 6.316, 2.888], [3.512, 2.443, 12.247], [12.216, 9.371, 13.948], [6.402, 13.316, 1.559], [4.145, 9.447, 3.02], [6.036, 2.52, 9.225], [4.565, 8.14, 7.183], [2.551, 3.228, 8.3], [2.582, 6.584, 3.182], [5.6, 3.038, 1.85]], "Se": [[1.739, 3.118, 2.034], [1.046, 6.72, 8.777], [6.738, 11.2, 4.674], [9.475, 7.293, 1.268], [12.381, 13.066, 8.565], [13.201, 6.071, 1.426], [8.921, 1.66, 2.711], [7.424, 6.195, 9.165], [5.466, 4.654, 6.222], [10.854, 3.744, 0.158], [4.895, 12.67, 12.282]], "Te": [[8.423, 7.373, 5.654], [3.239, 13.067, 3.865], [4.462, 12.462, 7.928], [11.711, 1.522, 5.573], [6.39, 1.149, 5.403], [7.506, 10.146, 8.932], [1.153, 8.995, 5.939], [10.469, 11.939, 2.629], [7.945, 13.996, 9.814], [6.483, 5.674, 13.006], [9.546, 3.528, 10.927], [9.322, 8.74, 11.684], [11.452, 8.269, 8.445], [0.055, 12.355, 5.098], [1.061, 10.479, 9.853], [13.052, 3.088, 8.623], [3.921, 8.68, 11.688], [6.571, 9.817, 0.488], [12.687, 0.936, 1.549], [0.633, 10.097, 2.301], [10.621, 11.117, 5.982], [12.519, 6.047, 11.605]]}}, "run_times": ["melt and quench on a learned NEP in LAMMPS, and an anneal on PET-MAD-S 1.6, 6 runs (100 atoms): 1,061 to 1,285 s each on 4 vCPUs (AMD EPYC).", "r²SCAN+rVV10 relaxation in VASP, 6 runs (100 atoms): 367 to 981 s each on 16 vCPUs (AMD EPYC, Intel Xeon).", "r²SCAN response to a field in VASP, with no result: 70 s on 16 vCPUs (AMD EPYC).", "r²SCAN+rVV10 elastic constants in VASP, 6 runs (100 atoms): 607 to 1,147 s each on 16 vCPUs (AMD EPYC, Intel Xeon).", "HSE06 levels in VASP, 4 runs (100 atoms): 148 to 304 s each on 16 vCPUs (AMD EPYC, Intel Xeon).", "r²SCAN optical spectrum in VASP, 4 runs (100 atoms): 349 to 704 s each on 16 vCPUs (AMD EPYC, Intel Xeon).", "r²SCAN response to a field in VASP, 3 runs (100 atoms): 2,184 to 3,072 s each on 16 vCPUs (AMD EPYC, Intel Xeon).", "r²SCAN+rVV10 force constants in VASP, 3 runs (100 atoms): 460 to 693 s each on 16 vCPUs (AMD EPYC, Intel Xeon)."]}